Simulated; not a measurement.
{"material": "amorphous B₅₃C₂₆H₁₆Si₅ at 2.004 g/cm³", "family": "covalent amorphous films", "design": {"base": "B", "second": "H", "second_percent": 16, "third": "Si", "third_percent": 5, "fourth": "C", "fourth_percent": 26, "packing": 81}, "nominal_atomic_percent": {"B": 53.0, "C": 26.0, "H": 16.0, "Si": 5.0}, "method": "One cell of this glass, which learned potentials quenched from the melt and DFT then relaxed. One cell's values scatter about the glass's. Springs hindered gas molecules from forming while it was hot, and where there is Si they also hinder any O from bonding to C or H. The density is an input. So fast a quench leaves far more dangling bonds than a real film has, and the composition may really crystallise or unmix. VASP then calculated the cells in r²SCAN+rVV10 at one k-point, without spin. A learned potential proposes how the ions follow a strain or a field, and directions in which it slides are pinned. That can leave one cell's modulus a fifth too high. The moduli are Voigt's averages, an upper bound. Neighbours are counted within 0.4 Å of the sum of their covalent radii but not across four-membered rings, and their means are over the atoms other than hydrogen. The mean bond length averages each kind of bond's median, and leaves out bonds to hydrogen. The formation energy is from the elements' crystals and molecules, with no correction. The electrons' responses are plain r²SCAN's. The spectrum is of independent electrons on a finer mesh, with the empty bands raised by HSE06's shift. The index is at 633 nm, from ε∞ in a finite field, with that spectrum's dispersion.", "check_against_measurements": {"summary": "Against measurements on deposited films, at their measured densities, this method's mean error, and its root-mean-square error in a change, were: Young's modulus 15% high and 31% (9 cases, and 4 with no value); index 31% high and 76% (10 cases, and 7 with no value); dielectric constant κ 4% low and 23% (13 cases, and 1 with no value). Over amorphous materials of all sorts, they were 1% high and 2% for 50 bond lengths, and 1% high and 13% for 53 coordination numbers. The index did no better than predicting no change. No formation energy or thermal conductivity was compared.", "properties": {"Young's modulus": {"bar": "missed, with an error in a change of 31%, against a bar of 22% and 143% for predicting no change", "least_change_taken_as_resolved": "37%"}, "dielectric constant κ": {"bar": "missed, with an error in a change of 23%, against a bar of 15% and 40% for predicting no change", "least_change_taken_as_resolved": "27%"}, "mean bond length": {"bar": "missed, with an error in a change of 2.7% among films, against a bar of 2% and 22% for predicting no change", "least_change_taken_as_resolved": "4%"}, "mean coordination number": {"bar": "missed, with an error in a change of 13% (15% among films), against a bar of 10% and 69% for predicting no change", "least_change_taken_as_resolved": "17%"}}, "failed": {"refractive index": "an error in a change of 76%, against a bar of 3.5% and 18% for predicting no change"}}, "atoms_in_the_cell": {"B": 60, "C": 29, "H": 18, "Si": 6}, "density_g_per_cm3": 2.004, "youngs_modulus_gpa": 167.489, "mean_coordination": 4.621, "mean_bond_length_angstrom": 1.723, "formation_energy_ev_per_atom": 0.224, "pressure_gpa": -1.957, "bulk_modulus_gpa": 100.955, "shear_modulus_gpa": 68.447, "failures": [], "structure_from_the_learned_potential": {"cubic_cell_side_angstrom": 9.935, "positions_angstrom": {"B": [[0.347, 2.879, 0.603], [3.095, 2.179, 4.485], [2.362, 5.839, 6.467], [9.237, 8.64, 4.241], [2.196, 3.218, 3.422], [7.452, 2.818, 3.783], [3.305, 0.502, 7.658], [2.204, 1.45, 5.589], [1.508, 8.169, 0.925], [1.391, 8.897, 9.176], [0.834, 3.26, 8.953], [3.011, 8.509, 0.099], [7.774, 7.84, 8.809], [3.932, 0.614, 0.067], [0.583, 0.446, 9.027], [1.084, 3.714, 1.872], [0.038, 4.749, 8.422], [9.48, 4.399, 2.981], [3.572, 2.814, 1.251], [4.699, 1.476, 4.108], [3.611, 4.776, 3.212], [7.779, 9.211, 6.648], [3.286, 3.867, 4.708], [8.36, 8.386, 1.383], [3.986, 4.584, 1.44], [4.93, 4.35, 4.416], [0.256, 9.443, 5.777], [2.547, 6.454, 8.006], [9.494, 4.423, 6.667], [5.46, 4.351, 2.715], [4.158, 9.563, 4.145], [8.62, 2.028, 0.437], [9.597, 2.985, 7.753], [1.06, 7.492, 8.141], [5.793, 2.883, 3.983], [0.735, 5.959, 7.304], [5.244, 1.993, 2.497], [3.03, 9.099, 5.668], [8.825, 0.683, 9.318], [2.959, 7.141, 1.276], [9.304, 6.031, 0.523], [0.147, 1.114, 0.668], [6.355, 7.678, 2.375], [0.401, 7.46, 9.735], [9.661, 7.481, 6.789], [8.215, 2.186, 8.615], [5.182, 3.309, 1.264], [8.642, 0.33, 4.857], [3.478, 0.98, 3.151], [0.984, 4.659, 5.974], [4.577, 2.822, 5.247], [1.197, 5.955, 9.093], [9.025, 3.451, 9.502], [8.829, 6.802, 2.532], [5.838, 8.812, 0.482], [1.494, 1.863, 9.687], [2.367, 0.919, 1.893], [9.334, 1.157, 7.688], [2.744, 8.183, 8.263], [5.36, 9.749, 5.165]], "C": [[9.381, 8.333, 2.666], [6.957, 5.085, 2.788], [4.51, 0.885, 8.571], [7.284, 6.476, 2.631], [6.318, 9.824, 6.333], [0.639, 8.901, 2.033], [8.129, 1.361, 3.732], [3.573, 8.946, 7.155], [0.828, 0.442, 2.056], [1.001, 1.776, 8.023], [8.187, 7.792, 7.263], [8.96, 0.284, 6.405], [2.045, 1.222, 7.07], [3.627, 5.861, 0.504], [6.223, 8.17, 9.037], [2.386, 4.649, 5.622], [2.821, 1.61, 0.58], [1.654, 0.115, 5.881], [5.48, 5.526, 5.347], [9.927, 5.717, 2.153], [7.968, 4.117, 3.139], [2.717, 5.489, 9.278], [6.963, 9.031, 1.628], [2.67, 3.893, 2.063], [8.735, 4.962, 9.462], [0.609, 3.25, 3.353], [8.77, 7.567, 0.115], [4.368, 9.262, 0.79], [0.11, 7.867, 5.328]], "H": [[4.856, 1.914, 8.468], [5.97, 3.261, 0.384], [8.05, 9.719, 9.337], [6.564, 5.463, 5.43], [5.671, 7.224, 8.895], [2.85, 4.453, 8.964], [8.429, 4.776, 6.285], [5.249, 6.523, 4.964], [4.585, 6.197, 0.095], [8.018, 8.957, 4.625], [3.332, 5.917, 3.373], [7.093, 2.304, 8.244], [4.821, 2.718, 6.404], [7.49, 7.044, 6.849], [6.5, 0.973, 6.418], [5.051, 5.458, 6.347], [7.671, 2.018, 1.231], [7.797, 5.237, 8.978]], "Si": [[4.362, 8.258, 2.399], [1.546, 6.739, 2.593], [1.841, 7.335, 4.89], [6.905, 0.789, 2.375], [5.282, 9.315, 7.815], [9.896, 1.55, 3.278]]}}, "structure_relaxed_by_dft": {"cubic_cell_side_angstrom": 9.935, "positions_angstrom": {"B": [[0.32, 2.899, 0.609], [3.101, 2.191, 4.429], [2.323, 5.796, 6.478], [9.282, 8.676, 4.26], [2.159, 3.297, 3.405], [7.427, 2.788, 3.793], [3.345, 0.517, 7.657], [2.221, 1.352, 5.493], [1.536, 8.197, 0.931], [1.375, 8.865, 9.187], [0.818, 3.276, 8.951], [3.006, 8.524, 0.109], [7.791, 7.813, 8.835], [3.936, 0.6, 0.115], [0.577, 0.448, 9.011], [0.969, 3.92, 1.803], [9.862, 4.764, 8.399], [9.478, 4.322, 3.04], [3.505, 2.817, 1.254], [4.678, 1.511, 3.987], [3.537, 4.749, 3.17], [7.763, 9.21, 6.668], [3.26, 3.866, 4.682], [8.44, 8.367, 1.389], [3.954, 4.587, 1.406], [4.899, 4.383, 4.367], [0.222, 9.447, 5.773], [2.59, 6.441, 7.976], [9.466, 4.491, 6.688], [5.516, 4.288, 2.676], [4.198, 9.531, 4.115], [8.607, 2.073, 0.428], [9.576, 3.034, 7.727], [1.083, 7.429, 8.176], [5.785, 2.909, 4.011], [0.695, 5.936, 7.312], [5.462, 2.146, 2.446], [3.02, 9.019, 5.705], [8.804, 0.731, 9.309], [2.992, 7.165, 1.311], [9.396, 6.028, 0.539], [0.115, 1.126, 0.648], [6.418, 7.634, 2.341], [0.452, 7.411, 9.786], [9.614, 7.453, 6.774], [8.215, 2.234, 8.592], [5.138, 3.309, 1.225], [8.683, 0.295, 4.852], [3.289, 0.822, 3.299], [0.962, 4.766, 5.973], [4.559, 2.805, 5.209], [1.201, 5.84, 9.111], [9.012, 3.497, 9.499], [8.908, 6.69, 2.471], [5.872, 8.788, 0.517], [1.487, 1.858, 9.711], [2.299, 0.873, 1.957], [9.345, 1.189, 7.645], [2.74, 8.161, 8.28], [5.36, 9.73, 5.18]], "C": [[9.477, 8.232, 2.726], [6.978, 5.039, 2.758], [4.507, 0.906, 8.609], [7.346, 6.41, 2.589], [6.307, 9.808, 6.343], [0.626, 8.9, 2.013], [8.129, 1.346, 3.749], [3.588, 8.939, 7.186], [0.764, 0.438, 2.043], [1.028, 1.748, 7.992], [8.174, 7.804, 7.294], [8.946, 0.281, 6.42], [2.077, 1.186, 7.045], [3.642, 5.874, 0.508], [6.255, 8.163, 9.086], [2.355, 4.655, 5.57], [2.812, 1.582, 0.631], [1.648, 0.077, 5.884], [5.44, 5.57, 5.287], [0.132, 5.577, 2.127], [7.97, 4.072, 3.155], [2.776, 5.479, 9.23], [7.046, 9.006, 1.671], [2.607, 3.908, 2.025], [8.704, 4.999, 9.515], [0.603, 3.236, 3.405], [8.823, 7.577, 0.124], [4.423, 9.274, 0.835], [0.106, 7.823, 5.365]], "H": [[4.848, 1.944, 8.584], [5.848, 3.32, 0.263], [8.008, 9.801, 9.372], [6.53, 5.629, 5.245], [5.662, 7.247, 8.907], [3.0, 4.449, 8.915], [8.394, 4.827, 6.281], [5.052, 6.55, 4.986], [4.604, 6.242, 0.124], [8.052, 8.972, 4.622], [3.242, 5.904, 3.349], [7.09, 2.336, 8.219], [4.781, 2.695, 6.371], [7.445, 7.069, 6.893], [6.482, 0.964, 6.409], [5.143, 5.417, 6.33], [7.679, 2.169, 1.208], [7.75, 5.29, 9.072]], "Si": [[4.422, 8.248, 2.433], [1.638, 6.65, 2.666], [1.857, 7.375, 4.919], [6.986, 0.776, 2.372], [5.295, 9.322, 7.864], [9.845, 1.561, 3.241]]}}, "run_times": ["melt and quenches on learned NEPs in LAMMPS, and an anneal on PET-MAD-S 1.6, 6 runs (113 to 115 atoms): 3,636 to 8,027 s each on 4 vCPUs (AMD EPYC, Intel Xeon).", "r²SCAN+rVV10 relaxation in VASP, 6 runs (113 to 115 atoms): 385 to 810 s each on 16 vCPUs (AMD EPYC, Intel Xeon).", "r²SCAN response to a field in VASP, 3 runs (113 to 114 atoms): 1,117 to 1,784 s each on 16 vCPUs (AMD EPYC, Intel Xeon).", "r²SCAN+rVV10 force constants in VASP, 3 runs (113 to 114 atoms): 386 to 520 s each on 16 vCPUs (AMD EPYC, Intel Xeon).", "r²SCAN+rVV10 elastic constants in VASP, 6 runs (113 to 115 atoms): 478 to 1,026 s each on 16 vCPUs (AMD EPYC, Intel Xeon).", "HSE06 levels in VASP, 4 runs (113 to 114 atoms): 61 to 90 s each on 16 vCPUs (AMD EPYC, Intel Xeon).", "r²SCAN optical spectrum in VASP, 4 runs (113 to 114 atoms): 138 to 360 s each on 16 vCPUs (AMD EPYC).", "r²SCAN response to a field in VASP, with no result: 54 s on 16 vCPUs (AMD EPYC)."]}